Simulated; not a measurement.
{"material": "I4/mmm KrF₂(112) on I-42d CdGeAs₂(110)", "family": "junctions of semiconductors and insulators", "design": {"substrate": "CdGeAs2", "film": "KrF2", "fit": 1}, "method": "One abrupt interface between two stoichiometric slabs in vacuum, at 0 K, with the film strained to the substrate. Indices are on the axes of each space group's standard setting. Each crystal was relaxed beforehand in r²SCAN+rVV10 in VASP. The learned potential PET-MAD ranked its faces and endings, and with D3 chose the arrangement, and but for magnetic metals and some other magnets set the film's thinning and inner displacements and each slab's far face, which DFT holds as they are. r²SCAN+rVV10 in our DFT code (PAW, 480 eV, dipole correction) relaxed up to 6 Å on each side of the interface, and the same atoms of each slab alone, for up to three pairs of endings. The values are those of the pair with the highest work of separation less the cost of its two cuts, which is the potential's less what the bare slabs gain in DFT. Band edges are those of the unstrained bulk crystals in HSE06, plus any spin–orbit shift from r²SCAN in VASP, lined up by the atoms' potentials in each slab's middle, and followed to the interface along any field there.", "check_against_measurements": {"summary": "The valence offsets were compared with published measurements on 103 pairs, whatever face was measured, and the conduction offsets on 40, many of them derived from measured gaps. They were 0.91 and 0.93 eV off (root mean square). Half of the valence offsets were within 0.38 eV, but 19 missed by over 1 eV, and the worst by 3.9 eV. Sorted afterwards, those with a face that is said to be made neutral by a partly filled plane, or with a warning of a field, did no better than predicting no change, and those with a gap of over 6 eV were about 1.2 eV off. The work and the dipole are unchecked. About a fifth of the library was added after this comparison: most of its magnets, ordered alloys and semimetals, every crystal of over 24 atoms, and those with Pr, Nd or a noble gas.", "properties": {"valence offset": {"bar": "missed, with a mean error in a change of 0.92 eV, against a bar of 0.35 and 1.76 for predicting no change", "least_change_taken_as_resolved": "0.95 eV"}, "conduction offset": {"bar": "missed, with a mean error in a change of 0.70 eV, against a bar of 0.35 and 1.42 for predicting no change", "least_change_taken_as_resolved": "0.95 eV"}}}, "known_limit": "Our DFT code often warns that a k-mesh, which is shifted off Γ, lacks the crystal's symmetry. For 107 bulk crystals with that warning, the HSE06 gaps were within 0.1 eV of VASP's. Its effect on the slabs is untested.", "warnings": ["Nothing tests how far the two crystals would react in time, or whether this interface could be grown. Other faces, endings or oxygen contents can give very different values."], "caution": "Some of these results are doubtful; see the notes after them.", "substrate": {"formula": "CdGeAs2", "space_group": "I-42d", "lattice_lengths_A": [5.96, 5.96, 11.266], "face": "(110)", "cells_in_the_ending": 1, "outer_planes_before_relaxing": "CdGeAs₂, CdGeAs₂ at 2.2 Å", "on_the_relaxed_bare_face": "each element's outermost atom lies at a depth of 0.0 Å for As, 0.9 Å for Cd and 1.0 Å for Ge", "hse06_gap_eV": 0.45, "r2scan_rvv10_gap_without_spin_orbit_coupling_eV": 0.15, "spin_orbit_coupling_included": true, "bare_ionisation_energy_eV": 5.09, "bare_electron_affinity_eV": 4.63}, "film": {"formula": "KrF2", "space_group": "I4/mmm", "lattice_lengths_A": [4.014, 4.014, 6.481], "face": "(112)", "cells_in_the_ending": 1, "outer_planes_before_relaxing": "F, Kr at 1.3 Å, F at 2.1 Å, F at 2.5 Å", "on_the_relaxed_bare_face": "each element's outermost atom lies at a depth of 0.0 Å for F and 1.3 Å for Kr", "note": "The lattice lengths are the unstrained crystal's, and the bare levels the strained film's.", "hse06_gap_eV": 4.64, "r2scan_rvv10_gap_without_spin_orbit_coupling_eV": 3.28, "spin_orbit_coupling_included": true, "bare_ionisation_energy_eV": 10.43, "bare_electron_affinity_eV": 5.78}, "fit": "2 cells of KrF₂(112) on 1 of CdGeAs₂(110), with [3-1-1] along [1-11], in 47.5 Å² and 98 atoms; the film is strained by −0.8% and −2.2% in the plane and +3.4% along its normal", "values": {"valence_offset_eV": -3.54, "conduction_offset_eV": 0.65, "work_of_separation_J_per_m2": 5.53, "shortest_distance_across_A": 1.78, "interface_dipole_eV": 1.8, "alignment": "straddling (type I), with the lower conduction edge in CdGeAs₂ and the higher valence edge in CdGeAs₂"}, "standard_errors": {}, "definitions": {"valence_offset_eV": "The film's valence edge less the substrate's.", "conduction_offset_eV": "The film's conduction edge less the substrate's.", "work_of_separation_J_per_m2": "The energy to part the interface into two relaxed slabs, with the film still strained.", "shortest_distance_across_A": "The shortest distance between an atom of the substrate and one of the film.", "interface_dipole_eV": "How far joining raises the film's levels against the substrate's, from where a common vacuum level puts them."}, "search": ["the learned potential PET-MAD, with D3's dispersion, relaxed 32 placings, and has a work of separation of 2.32 J/m² for this one", "CdGeAs₂ ends, before relaxing and in one cell of its face, in CdGeAs₂, CdGeAs₂ at 2.2 Å", "KrF₂ ends, before relaxing and in one cell of its face, in F, Kr at 1.3 Å, F at 2.1 Å, F at 2.5 Å"], "other_endings": [], "bonding": "shortest distance across 1.78 Å (F–As, the film's atom first); contacts within 1.17 times their covalent radii and 0.7 Å of both atoms' shortest: F–As 6.3 per nm² at 1.78–1.85 Å, F–Ge 2.1 per nm² at 1.81 Å, F–Cd 6.3 per nm² at 1.96–2.24 Å", "structure": {"cell_A": [[7.035, 0.0, 0.0], [-1.986, 6.749, 0.0], [0.0, 0.0, 57.6]], "symbols": "As Cd Ge As As Cd Ge As As Cd Ge As As Cd Ge As As Cd Ge As As Cd Ge As As Cd Ge As As Cd Ge As As Cd Ge As As Cd Ge As As Cd Ge As F Kr F F Kr F F Kr F F Kr F F Kr F F Kr F F Kr F F Kr F F Kr F F Kr F F Kr F F Kr F F Kr F F Kr F F Kr F F Kr F F Kr F F Kr F", "substrate_atoms": 44, "positions_from_the_learned_potential_A": [[2.6, 6.12, 6.89], [2.2, 3.68, 7.77], [6.55, 0.16, 7.82], [-0.2, 2.53, 7.31], [-0.9, 5.86, 9.32], [1.62, 6.72, 9.34], [6.01, 3.42, 9.42], [3.71, 2.6, 9.61], [0.17, 2.64, 11.44], [0.01, 0.01, 11.57], [2.5, 3.36, 11.57], [2.59, 5.81, 11.65], [3.58, 2.43, 13.54], [6.04, 3.37, 13.66], [3.52, 0.0, 13.66], [-0.79, 6.0, 13.79], [2.73, 6.0, 15.65], [2.52, 3.37, 15.77], [7.03, 0.0, 15.77], [0.06, 2.43, 15.89], [-0.93, 5.81, 17.76], [3.52, 0.0, 17.88], [6.04, 3.37, 17.88], [3.72, 2.63, 18.0], [0.21, 2.63, 19.87], [7.03, 0.0, 19.99], [2.52, 3.37, 19.99], [2.59, 5.81, 20.11], [3.58, 2.43, 21.97], [6.04, 3.37, 22.09], [3.52, 0.0, 22.09], [-0.79, 6.0, 22.21], [2.61, 6.1, 24.17], [2.69, 3.5, 24.19], [6.98, 0.09, 24.14], [0.2, 2.55, 24.3], [-1.1, 5.94, 26.23], [3.82, 0.08, 26.69], [-0.78, 3.49, 26.33], [4.05, 2.65, 26.2], [0.6, 3.76, 28.41], [1.52, 1.66, 29.86], [3.02, 3.97, 27.89], [4.16, 6.16, 27.92], [1.17, 4.97, 50.71], [0.37, 3.86, 49.4], [4.68, 4.9, 48.33], [-0.45, 2.74, 48.08], [1.34, 0.46, 46.96], [0.87, 4.61, 46.13], [-1.47, 6.14, 45.62], [0.18, 3.59, 44.67], [4.3, 4.56, 43.75], [-0.5, 2.57, 43.21], [1.05, 0.08, 42.37], [0.61, 4.34, 41.54], [-1.66, 5.73, 41.0], [-0.11, 3.23, 40.16], [3.97, 4.12, 39.33], [1.69, 5.5, 38.79], [-1.26, 6.39, 37.95], [0.28, 3.9, 37.12], [5.04, 5.28, 36.59], [-0.21, 2.77, 35.59], [5.33, 5.32, 34.18], [1.2, 5.38, 34.26], [-1.4, 5.73, 32.43], [0.94, 3.61, 31.54], [-1.19, 6.29, 30.48], [5.56, 2.1, 30.65], [2.63, 0.42, 28.4], [5.68, 1.59, 50.71], [4.88, 0.48, 49.4], [2.15, 1.53, 48.33], [2.07, 6.12, 48.08], [3.86, 3.83, 46.96], [5.38, 1.24, 46.13], [3.04, 2.77, 45.62], [4.69, 0.22, 44.67], [1.77, 1.19, 43.75], [2.02, 5.95, 43.21], [3.58, 3.46, 42.37], [5.12, 0.97, 41.54], [2.85, 2.35, 41.0], [2.42, 6.61, 40.16], [1.44, 0.74, 39.33], [6.2, 2.13, 38.79], [3.25, 3.01, 37.95], [4.79, 0.52, 37.12], [2.51, 1.91, 36.59], [2.03, 6.29, 35.7], [3.63, 3.48, 34.75], [6.47, 1.71, 34.01], [3.06, 2.42, 33.29], [5.06, 0.35, 32.91], [2.61, 1.18, 31.8], [2.35, 5.58, 30.76], [3.43, 3.08, 29.38]], "relaxed_positions_A": [[2.6, 6.12, 6.89], [2.2, 3.68, 7.77], [6.55, 0.16, 7.82], [-0.2, 2.53, 7.31], [-0.9, 5.86, 9.32], [1.62, 6.72, 9.34], [6.01, 3.42, 9.42], [3.71, 2.6, 9.61], [0.17, 2.64, 11.44], [0.01, 0.01, 11.57], [2.5, 3.36, 11.57], [2.59, 5.81, 11.65], [3.58, 2.43, 13.54], [6.04, 3.37, 13.66], [3.52, 0.0, 13.66], [-0.79, 6.0, 13.79], [2.73, 6.0, 15.65], [2.52, 3.37, 15.77], [7.03, 0.0, 15.77], [0.06, 2.43, 15.89], [-0.93, 5.81, 17.76], [3.52, 0.0, 17.88], [6.04, 3.37, 17.88], [3.72, 2.63, 18.0], [0.21, 2.63, 19.87], [7.03, 0.0, 19.99], [2.52, 3.37, 19.99], [2.59, 5.81, 20.11], [3.58, 2.43, 21.97], [6.04, 3.37, 22.09], [3.52, 0.0, 22.09], [-0.79, 6.0, 22.21], [2.66, 6.09, 24.18], [2.6, 3.46, 24.14], [7.0, 0.07, 24.16], [0.18, 2.47, 24.26], [-1.01, 5.7, 26.13], [3.21, 0.27, 26.4], [-0.62, 3.22, 26.45], [4.02, 2.69, 26.2], [1.03, 3.5, 28.97], [3.03, 0.96, 30.15], [3.36, 3.98, 28.09], [4.54, 6.24, 28.03], [1.42, 4.69, 51.83], [0.62, 3.58, 50.53], [4.93, 4.63, 49.46], [-0.2, 2.47, 49.21], [1.59, 0.18, 48.09], [1.12, 4.34, 47.25], [-1.22, 5.87, 46.75], [0.43, 3.32, 45.79], [4.55, 4.29, 44.87], [-0.25, 2.3, 44.34], [1.3, -0.19, 43.5], [0.87, 4.07, 42.66], [-1.41, 5.45, 42.13], [0.15, 2.96, 41.29], [4.22, 3.84, 40.45], [1.94, 5.23, 39.92], [-1.01, 6.11, 39.08], [0.53, 3.62, 38.24], [5.29, 5.01, 37.71], [-0.2, 2.56, 36.84], [5.26, 5.82, 35.02], [1.4, 4.98, 35.48], [-0.02, 5.14, 32.28], [1.39, 1.74, 28.53], [-1.28, 5.86, 29.27], [6.45, 1.51, 31.59], [3.53, -0.34, 28.53], [5.93, 1.32, 51.83], [5.13, 0.21, 50.53], [2.4, 1.25, 49.46], [2.32, 5.84, 49.21], [4.11, 3.56, 48.09], [5.63, 0.96, 47.25], [3.29, 2.49, 46.75], [4.94, -0.06, 45.79], [2.02, 0.91, 44.87], [2.27, 5.67, 44.34], [3.83, 3.18, 43.5], [5.38, 0.69, 42.66], [3.1, 2.08, 42.13], [2.67, 6.33, 41.29], [1.69, 0.47, 40.45], [6.45, 1.85, 39.92], [3.5, 2.74, 39.08], [5.04, 0.25, 38.24], [2.77, 1.63, 37.71], [2.24, 5.97, 36.85], [4.83, 4.48, 35.03], [6.12, 1.51, 35.44], [2.83, 2.18, 34.74], [3.41, 1.1, 32.07], [1.82, 3.04, 30.52], [3.52, 4.92, 32.13], [4.22, 2.98, 29.33]], "largest_force_eV_per_A": 0.073}, "notes_on_the_results": {"warnings": ["The joined cell has rearranged, moving an atom of Cd in CdGeAs₂ by 3.6 Å and an atom of F in KrF₂ by 5.6 Å, and another search could end elsewhere.", "The crystals have begun to react or mix, and the values include that. These atoms have lost at least half of their shortest bonds to their own crystal, and are bonded to the other: 1 Cd of CdGeAs₂ (from As to F), 1 As of CdGeAs₂ (from Cd to F), 3 F of KrF₂ (from Kr to As), 2 F of KrF₂ (from Kr to Cd) and 1 F of KrF₂ (from Kr to Ge).", "KrF₂ relaxed to a volume 8% under that of the measured structure from which it started."]}, "run_times": ["structure search with the learned potential PET-MAD and D3 (98 atoms): 334 s on 16 vCPUs (Intel Xeon).", "r²SCAN+rVV10 potentials and edges of a bulk crystal in our DFT code, 2 runs (3 to 8 atoms): 4 to 8 s each on 16 vCPUs (AMD EPYC).", "HSE06 band edges of a bulk crystal in our DFT code, 2 runs (3 to 8 atoms): 5 to 21 s each on 16 vCPUs (AMD EPYC).", "r²SCAN+rVV10 relaxation of a slab in our DFT code, 5 runs (44 to 98 atoms): 146 to 2,815 s each on 16 vCPUs (Intel Xeon).", "r²SCAN+rVV10 single point of a slab in our DFT code, 3 runs (44 to 98 atoms): 47 to 193 s each on 16 vCPUs (Intel Xeon)."]}